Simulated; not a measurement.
{"formula": "Zr3N4", "space_group": "I-43d", "property": "point defect", "of": {"defect": "interstitial N"}, "method": {"name": "DD-RSH-CAM supercell at one k-point, with the atoms held where r²SCAN left them after a search in PBEsol, and corrected for its size", "program": "VASP 6.6.1, with our DFT code for the band gap and the permittivities, and pydefect 0.10.1 for the correction", "known_error": "This sort of defect wasn't checked systematically, but donors' levels deeper than 0.1 eV were 0.4 eV from measured ones on average, and anion vacancies' 0.2 eV."}, "notes": ["The search stops at a charge of +3, though the defect has more electrons to lose. So a level may be missing where the Fermi level is low.", "Only the nearest neighbours are listed, so longer bonds may be left out.", "The remaining notes are on the crystal's structure and ground state.", "The measured crystal that matches it was made under high pressure, and may be only metastable at normal pressure.", "A real form can lie above another if it is made at high pressure or temperature. DFT can also misrank two forms, as r²SCAN puts rutile above anatase, and hcp Co above bcc."], "caution": "Some of these results are doubtful; see the notes after them.", "structure": {"cell": {"a": 6.776}, "sites": [["Zr", "12a", 0.375, 0, 0.25], ["N", "16c", 0.0647, 0.0647, 0.0647]], "relaxed_in": "r²SCAN", "starting_structure": "a measured one from the Crystallography Open Database"}, "values": {"host_band_gap_eV": 1.44, "stable_charges": null, "transition_levels": [{"charges": "+3/+1", "above_valence_band_eV": null, "below_conduction_band_eV": null}, {"charges": "+1/-1", "above_valence_band_eV": 0.58, "below_conduction_band_eV": 0.86}]}, "ground_state": {"method": "r²SCAN", "program": "our DFT code", "energy_above_hull_meV_per_atom": 61, "magnetic_order": "none"}, "notes_on_the_results": {"notes": ["Charges from +3 to −3 were calculated, in a supercell of 56 atoms whose images lie 9.6 Å apart. There, at one mean-value k-point, away from Γ, VASP relaxed 24 defect structures with PBEsol, and then, with r²SCAN, the best at each charge that the defect held. A relaxation stops, often at its first step in the second functional, once it is predicted to gain under 4 meV more in the first or 8 meV in the second, and that gain is counted. One that runs out of steps may have up to 50 meV left. The size correction (after Kumagai and Oba) uses a static permittivity of 44.", "VASP then ran DD-RSH-CAM on five of the defect's structures and on the perfect cell, with the atoms held. Those are the states that were stable in r²SCAN or might become so, and the hybrid hasn't tested any other charge. The valence-band top is the perfect cell's highest level, moved by r²SCAN's step from its k-point to the true top, and the gap of 1.4 eV is DD-RSH-CAM's by our DFT code. DD-RSH-CAM's share of exact exchange falls from 100% at short range to 9% at long range, which is the inverse of the crystal's electronic permittivity, and is half way between at 0.3 Å. Where a band edge is made of d levels whose shell isn't full, DD-RSH-CAM's gap can be far too wide: by 1 to 3 eV in the monoxides from MnO to NiO (Liu et al., 2020, J. Phys.: Condens. Matter 32, 015502). In our tests it is 0.7 eV too wide in TiO₂, whose shell is empty, and in LiCoO₂, whose cobalt has no moment, it is 6.5 eV where HSE06 gives 4.2.", "The study in r²SCAN has these doubts. At a charge of +3, but for the move of the valence-band top to HSE06's, holes are bound hardly more deeply than in the perfect crystal, if at all, and may lie on the host. So that charge isn't counted. Whether a charge more positive than +1 is stable isn't known, since that turns on an energy that this method can't give. The hybrid ran only on its structures, so a level beside a charge of +3 isn't settled here either.", "As the Fermi level rises through the gap, the defect's charge seems to go from +3 to +1, then −1. (+3/+1) isn't settled, and came out 0.33 eV above the valence-band top and 1.11 eV below the conduction-band bottom. It takes more than one electron at once (negative U), and there the charge +2 lies 0.17 eV higher. (+1/−1) lies 0.58 eV above the valence-band top and 0.86 eV below the conduction-band bottom. It takes more than one electron at once, but there the charge 0 lies 0.02 eV higher, so near that a negative U isn't shown.", "Counting from the valence-band top, the study from r²SCAN's energies, in HSE06's gap of 1.6 eV, has (+3/+1) at 0.42 eV; (+1/0) at 0.58 eV; (0/−1) at 0.66 eV. That puts (+3/+1) 1.14 eV, (+1/0) 0.98 eV and (0/−1) 0.91 eV below HSE06's conduction-band bottom. Not all of that study's levels are settled.", "At a charge of −1, it has 1 N at 1.38 Å. At a charge of +1, it has 2 N at 1.39 to 1.50 Å. At a charge of +3, it has 2 N at 1.34 Å.", "At a charge of +3, DD-RSH-CAM leaves a force of 1.4 eV/Å, net of any in the perfect cell, on an atom, so that state might gain up to some tenths of an eV by relaxing.", "The remaining notes are on the crystal's structure and ground state.", "The crystal lies 61 meV per atom above another structure of this formula, one from the Materials Project in space group Pnma.", "At its size, the gap in r²SCAN is typically 20 to 40% too narrow, by our tests, and can be under half the real one."]}, "run_times": {"this_property": ["Our DFT code, r²SCAN DFPT permittivity and Born charges with their ground state (14 atoms, 6×6×6 k-mesh, further k-points of its own for the field's response): 17 s on 16 vCPUs (AMD EPYC).", "Our DFT code, RPA@r²SCAN dielectric matrix at one q-point with its ground state (14 atoms, 2×2×2 k-mesh, 649 empty bands, 150 eV screening cutoff): 5 s on 16 vCPUs (AMD EPYC).", "Our DFT code, DD-RSH-CAM single point (14 atoms, 5×5×5 k-mesh): 32 s on 16 vCPUs (Intel Xeon).", "Our DFT code, DD-RSH-CAM's screened stand-in single point with band energies (14 atoms, 5×5×5 k-mesh, bands at 1 k-point): 37 s on 16 vCPUs (Intel Xeon).", "Our DFT code, r²SCAN single point (14 atoms, 4×4×4 k-mesh): 8 s on 4 vCPUs (AMD EPYC).", "Our DFT code, HSE06 single point with band energies (14 atoms, 5×5×5 k-mesh, bands at 1 k-point): 42 s on 16 vCPUs (AMD EPYC).", "Our DFT code, r²SCAN single point with band energies (14 atoms, 5×5×5 k-mesh, bands at 4 k-points): 7 s on 4 vCPUs (AMD EPYC).", "Our DFT code, r²SCAN DFPT Γ-point phonons, permittivity and Born charges with their ground state (14 atoms, 6×6×6 k-mesh, further k-points of its own for the field's response): 42 s on 16 vCPUs (AMD EPYC).", "pydefect, finite-size charge corrections, 32 runs: 2 to 4 s each on 4 vCPUs, summing to 74 s.", "Its runs, timed or not, include those on the perfect crystal, and the semilocal search for the defect's structures."]}}